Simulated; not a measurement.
{"formula": "Cs3GeTe3", "space_group": "C2/c", "property": "spin–orbit splittings at the band edges", "method": {"name": "r²SCAN with spin–orbit coupling", "program": "dft", "known_error": "In our tests on 11 semiconductors with no atom heavier than tellurium, r²SCAN's split-off energies were typically 5% under the measured ones (in Carrier and Wei, arXiv:cond-mat/0403409), while its gaps are usually too narrow, and its spin splittings have had only one test against measurement (Sakano et al., arXiv:1205.3005)."}, "notes": ["The bands, and so the gap, were made self-consistent with spin–orbit coupling, with no atom moved.", "The crystal has an inversion, which with time reversal keeps every level twofold, so no band's spins are split.", "Coordinates of k are in the reciprocal axes of the conventional cell.", "The remaining notes are on the crystal's structure and ground state.", "The gap in r²SCAN+rVV10 is typically 20 to 30% too narrow, by our tests."], "caution": "The crystal's structure or ground state is in some doubt; see the notes after the results.", "values": {"r²SCAN_gap_without_the_coupling_eV": 1.47, "r²SCAN_gap_with_the_coupling_eV": 1.37, "valence_top_at": "Γ", "conduction_bottom_at": "near k = (1.04, 0, −0.34)", "valence_spin_splitting_meV": 0, "valence_spin_splitting_coefficient_α_eV_Å": 0, "conduction_spin_splitting_meV": 0, "conduction_spin_splitting_coefficient_α_eV_Å": 0}, "structure": {"cell": {"a": 17.091, "b": 14.255, "c": 10.082, "beta": 97.01}, "sites": [["Cs", "4e", 0, 0.0823, 0.25], ["Cs", "4e", 0, 0.3915, 0.25], ["Cs", "8f", 0.0912, 0.3169, 0.6281], ["Cs", "8f", 0.2094, 0.0318, 0.6754], ["Ge", "8f", 0.1825, 0.2583, 0.0421], ["Te", "8f", 0.0832, 0.1398, 0.9223], ["Te", "8f", 0.1284, 0.4267, 0.9832], ["Te", "8f", 0.1903, 0.2305, 0.2998]], "relaxed_in": "r²SCAN+rVV10", "starting_structure": "a measured one from the Crystallography Open Database"}, "ground_state": {"method": "r²SCAN+rVV10", "program": "dft", "energy_above_hull_meV_per_atom": 0, "magnetic_order": "none"}, "notes_on_the_results": {"notes": ["Without the coupling, neither edge is a threefold level that lies clear of the other bands, so no split-off energy is given.", "The remaining notes are on the crystal's structure and ground state.", "Learned potentials relaxed some other structures of this formula and put them higher, and DFT didn't calculate them, so one may still be lower."]}, "run_times": {"this_property": ["r²SCAN single point (28 atoms, 8 k-points): 20 s on 4 vCPUs (AMD EPYC).", "r²SCAN single point (28 atoms, 36 k-points): 11 s on 16 vCPUs (AMD EPYC).", "r²SCAN single point with band energies, 4 runs (28 atoms, 8 k-points): from 14 s (bands at 10 k-points) to 24 s (bands at 30 k-points) on 16 vCPUs (AMD EPYC), summing to 82 s.", "r²SCAN+SOC single point with band energies (28 atoms, 8 k-points, with a search for the band edges over many further k-points): 53 s on 16 vCPUs (AMD EPYC).", "Together these used 40 vCPU-minutes."]}}